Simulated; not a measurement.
{"formula": "Au3SnP7", "space_group": "P2_1/m", "property": "band gap", "method": {"name": "HSE06, without phonons or spin–orbit coupling, but for the values that name the coupling", "program": "dft"}, "notes": ["HSE06's band edges were sought on its k-mesh, at points where the ground state's bands lie at or near their edges, and where its own levels pointed to a narrower gap. So a place that symmetry doesn't fix is usually taken from those bands, and is only rough.", "The change that spin–orbit coupling makes to the gap is from HSE06 made self-consistent with it.", "Coordinates of k are in the reciprocal axes of the conventional cell."], "values": {"band_gap_eV": 0.47, "gap_type": "indirect", "valence_top_at": "near k = (0.5, 0, −0.36)", "conduction_bottom_at": "zone-boundary point k = (0, 0, 0.5)", "least_direct_gap_eV": 0.77, "least_direct_gap_at": "near k = (0.32, 0, 0.36)", "band_gap_with_spin_orbit_eV": 0.47, "least_direct_gap_with_spin_orbit_eV": 0.78}, "structure": {"cell": {"a": 6.331, "b": 11.06, "c": 6.449, "beta": 108.72}, "sites": [["Au", "2e", 0.0715, 0.25, 0.3157], ["Au", "4f", 0.3146, 0.6, 0.6881], ["Sn", "2e", 0.69, 0.25, 0.9585], ["P", "2e", 0.2635, 0.25, 0.7146], ["P", "4f", 0.1653, 0.0788, 0.8337], ["P", "4f", 0.2004, 0.5882, 0.2908], ["P", "4f", 0.2812, 0.0917, 0.195]], "relaxed_in": "r²SCAN", "starting_structure": "a calculated one from the Materials Project"}, "ground_state": {"method": "r²SCAN", "program": "dft", "energy_above_hull_meV_per_atom": 0, "band_gap_eV": 0.12, "band_gap_with_spin_orbit_eV": 0.14, "magnetic_order": "none"}, "notes_on_the_results": {"notes": ["The coupling changes the ground state's gap, and its direct gaps on average, by so little that the bands are taken not to be inverted by it."], "on_the_method": {"known_error": "In our tests on 27 semiconductors to which it gave under 1 eV, HSE06 missed the measured gap by 0.2 eV on average."}}, "run_times": {"this_property": ["HSE06 single point with band energies, 3 runs (22 atoms, 40 k-points): from 41 s (bands at 4 k-points) to 44 s (bands at 9 k-points) on 32 vCPUs (AMD EPYC), summing to 2.1 min.", "HSE06 single point with band energies, 6 runs (22 atoms): from 28 s (12 k-points, bands at 5 k-points) to 52 s (24 k-points, bands at 9 k-points) on 16 vCPUs (AMD EPYC), summing to 4.2 min.", "HSE06+SOC single point with band energies, 3 runs (22 atoms, 24 k-points): from 6.6 min (bands at 4 k-points) to 11 min (bands at 10 k-points) on 16 vCPUs (AMD EPYC), summing to 26 min.", "Together these used 9.1 vCPU-hours."]}}